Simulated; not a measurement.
{"formula": "CuP15", "space_group": "P-1", "property": "electric field gradients and quadrupole couplings", "method": {"name": "r²SCAN+rVV10", "program": "dft", "known_error": "In our tests on 74 crystals, 83 quadrupole couplings of various elements lay typically 10% from the measured ones, and within 25% four times in five, though small ones can be far off."}, "notes": ["The gradients are for atoms at rest. Vzz is the tensor's principal value of largest size. A coupling is the size of eQVzz/h, for the isotope's tabulated quadrupole moment Q (Stone, IAEA, INDC(NDS)-0833, 2021). A site's number counts its element's sites in the structure's order.", "The remaining notes are on the crystal's structure and ground state.", "The gap in r²SCAN+rVV10 is typically 20 to 30% too narrow, by our tests."], "caution": "Some of these results are doubtful; see the notes after them.", "values": {"sites": {"Cu": {"Vzz_1e21_V_per_m2": -2.08, "asymmetry": 0.18, "Vzz_axis": "towards a neighbouring P", "isotope": "63Cu", "quadrupole_coupling_size_MHz": 11.1, "highest_NQR_line_MHz": 5.56}, "P1": {"Vzz_1e21_V_per_m2": -9.4, "asymmetry": 0.18}, "P2": {"Vzz_1e21_V_per_m2": -8.98, "asymmetry": 0.03}, "P3": {"Vzz_1e21_V_per_m2": -7.8, "asymmetry": 0.16}, "P4": {"Vzz_1e21_V_per_m2": -9.51, "asymmetry": 0.36}, "P5": {"Vzz_1e21_V_per_m2": -8.93, "asymmetry": 0.33}, "P6": {"Vzz_1e21_V_per_m2": -9.09, "asymmetry": 0.34}, "P7": {"Vzz_1e21_V_per_m2": -8.98, "asymmetry": 0.38}, "P8": {"Vzz_1e21_V_per_m2": -9.24, "asymmetry": 0.35}, "P9": {"Vzz_1e21_V_per_m2": -8.86, "asymmetry": 0.11}, "P10": {"Vzz_1e21_V_per_m2": -8.96, "asymmetry": 0.13}, "P11": {"Vzz_1e21_V_per_m2": 10.0, "asymmetry": 0.97}, "P12": {"Vzz_1e21_V_per_m2": -8.8, "asymmetry": 0.21}, "P13": {"Vzz_1e21_V_per_m2": -9.88, "asymmetry": 0.1}, "P14": {"Vzz_1e21_V_per_m2": -9.37, "asymmetry": 0.37}, "P15": {"Vzz_1e21_V_per_m2": -9.43, "asymmetry": 0.53}}}, "structure": {"cell": {"a": 6.981, "b": 8.866, "c": 10.96, "alpha": 101.86, "beta": 97.26, "gamma": 105.4}, "sites": [["Cu", "2i", 0.129, 0.2741, 0.4928], ["P", "2i", 0.0593, 0.4493, 0.2167], ["P", "2i", 0.0404, 0.8353, 0.3623], ["P", "2i", 0.1047, 0.658, 0.6455], ["P", "2i", 0.111, 0.2277, 0.841], ["P", "2i", 0.161, 0.837, 0.0756], ["P", "2i", 0.1881, 0.0902, 0.1617], ["P", "2i", 0.1862, 0.4904, 0.8987], ["P", "2i", 0.2466, 0.6822, 0.3429], ["P", "2i", 0.2557, 0.0893, 0.3668], ["P", "2i", 0.2947, 0.8848, 0.7806], ["P", "2i", 0.3278, 0.5299, 0.6034], ["P", "2i", 0.4063, 0.7825, 0.205], ["P", "2i", 0.4457, 0.5481, 0.8], ["P", "2i", 0.4755, 0.1925, 0.1055], ["P", "2i", 0.4592, 0.9913, 0.6473]], "relaxed_in": "r²SCAN+rVV10", "starting_structure": "a guess, made by putting other elements into another crystal's structure, and relaxing or resizing it with learned potentials"}, "ground_state": {"method": "r²SCAN+rVV10", "program": "dft", "energy_above_hull_meV_per_atom": 30, "magnetic_order": "none"}, "notes_on_the_results": {"notes": ["By Löwdin's projections, Cu's d orbitals hold 9.74 electrons, and dxy + dx²−y² − (dxz + dyz)/2 − dz² is +0.02, with z along the axis of Vzz. These counts move charge from anions to cations, so they compare only between sites with like neighbours, and to about 0.03 electron. A positive imbalance makes Vzz more positive, but uneven p orbitals, which aren't counted, often outweigh it.", "Where the asymmetry is near 1, Vzz's sign and axis say little."]}, "run_times": {"this_property": ["r²SCAN+rVV10 single point with electric field gradients (32 atoms, 72 k-points): 29 s on 16 vCPUs (AMD EPYC).", "r²SCAN+rVV10 single point (32 atoms, 72 k-points): 38 s on 16 vCPUs (AMD EPYC).", "Together these used 18 vCPU-minutes."]}}